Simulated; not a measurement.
{"formula": "Na2Ir(OH)6", "space_group": "P-1", "property": "dielectric response", "method": {"name": "r²SCAN+rVV10 finite displacements for the vibrations and the Born charges, by forces and Berry phases, and HSE06 perturbation theory for the electronic permittivity, at 0 K, in its magnetic order", "program": "dft", "known_error": "In our tests of this method on magnetic insulators in which HSE06 gave a value, most of them with a U, the electronic permittivity was typically 5% from the measured one (12 crystals, whose mean errors reached 10%), and the static one typically 7% (15, many measured at room temperature, whose mean errors reached 21%), but no tested crystal was molecular or hydrogen-bonded or was made of layers or chains or had a moment on a 4d or 5d metal."}, "notes": ["Perturbation theory here doesn't take r²SCAN with spin, so the electronic permittivity is HSE06's, on the same structure.", "Harmonic stretches of bonds to H lie several per cent above the real ones.", "The indices and the reflectance, at normal incidence, hold well below the gap and above the vibrations, and the polarisability is by Clausius and Mossotti's relation. A single permittivity is a mean over directions, and the single index and the reflectance follow from the mean electronic permittivity. The principal indices are listed lowest first, and the birefringence is their spread.", "Tensors have x along a and y in the plane of a and b, and a Born tensor is that of the atom at its site's listed position, with a row for each direction of the field. An element's sites are numbered in the structure's order.", "The listed frequencies are harmonic, at Γ and transverse, with each degenerate set given once, and a negative one is imaginary. Stability away from Γ wasn't calculated.", "The values leave out spin–orbit coupling.", "The remaining notes are on the crystal's structure and ground state.", "Without a U, the gap in r²SCAN+rVV10 of a compound with moments on an open d shell can be several times too narrow.", "The magnetic orders were compared without spin–orbit coupling, which is strong on Ir, and can change which is lowest.", "r²SCAN+rVV10 can choose the wrong magnetic order, or give one to a crystal that really has none."], "caution": "Some of these results are doubtful; see the notes after them.", "values": {"static_permittivity": null, "electronic_permittivity": 2.92, "ionic_permittivity": null, "refractive_index": 1.71, "principal_refractive_indices": [1.665, 1.693, 1.769], "birefringence": 0.104, "reflectance_below_the_gap": 0.069, "electronic_polarisability_Å3_per_formula_unit": 12.4, "static_permittivity_tensor": null, "electronic_permittivity_tensor": [[3.07, 0.09, 0.09], [0.09, 2.89, 0], [0.09, 0, 2.81]], "born_charges_e": [{"site": "Na", "mean": 1.06, "tensor": [[0.94, -0.15, -0.1], [-0.11, 1.11, -0.06], [-0.07, -0.05, 1.13]]}, {"site": "Ir", "mean": 3.16, "tensor": [[3.68, 0.22, 0.19], [0.23, 3.19, -0.41], [0.14, -0.25, 2.6]]}, {"site": "O1", "mean": -1.31, "tensor": [[-1.19, -0.54, 0.33], [-0.41, -1.87, 0.36], [0.34, 0.48, -0.87]]}, {"site": "O2", "mean": -1.26, "tensor": [[-0.85, -0.07, -0.26], [-0.1, -1.15, -0.45], [-0.36, -0.47, -1.79]]}, {"site": "O3", "mean": -1.29, "tensor": [[-2.08, 0.48, -0.25], [0.45, -0.92, 0.26], [-0.17, 0.2, -0.86]]}, {"site": "H1", "mean": 0.4, "tensor": [[0.36, 0.02, 0.15], [0.05, 0.45, -0.11], [0.25, -0.14, 0.38]]}, {"site": "H2", "mean": 0.42, "tensor": [[0.5, 0, 0.04], [-0.04, 0.57, 0.19], [-0.05, 0.04, 0.17]]}, {"site": "H3", "mean": 0.41, "tensor": [[0.5, 0.15, 0], [0.05, 0.21, 0.02], [-0.02, 0.05, 0.53]]}], "infrared_active_frequencies_cm-1": [-272, 156, 168, 200, 212, 280, 287, 310, 326, 348, 362, 454, 489, 519, 539, 1010, 1043, 1153, 3677, 3700, 3730], "permittivity_that_each_adds": null, "other_optical_frequencies_cm-1": [128, 177, 205, 209, 237, 242, 299, 322, 336, 400, 517, 564, 580, 622, 710, 974, 1012, 1050, 3674, 3693, 3724], "highest_polar_longitudinal_frequency_cm-1": 3745}, "structure": {"cell": {"a": 5.643, "b": 5.706, "c": 5.725, "alpha": 60.53, "beta": 61.25, "gamma": 60.99}, "sites": [["Na", "2i", 0.3362, 0.3307, 0.3349], ["Ir", "1a", 0, 0, 0], ["O", "2i", 0.0915, 0.3632, 0.7871], ["O", "2i", 0.2076, 0.9185, 0.6259], ["O", "2i", 0.3733, 0.7912, 0.0753], ["H", "2i", 0.1078, 0.8244, 0.6208], ["H", "2i", 0.1738, 0.3811, 0.8895], ["H", "2i", 0.3749, 0.8598, 0.1991]], "relaxed_in": "r²SCAN+rVV10", "starting_structure": "a calculated one from the Open Quantum Materials Database"}, "ground_state": {"method": "r²SCAN+rVV10", "program": "dft", "energy_above_hull_meV_per_atom": 21, "magnetic_order": "antiferromagnetic"}, "notes_on_the_results": {"notes": ["Light that passes straight through the layers has indices of 1.667 and 1.694, which differ by 0.028.", "The static permittivity is too unsure to count as a result. A vibration at Γ is imaginary, at 272i cm⁻¹, so in r²SCAN+rVV10 the crystal would distort, unless zero-point motion or heat holds it. The ions' response holds only at a minimum. Moving the atoms along the vibration at 272i cm⁻¹ would lower the space group to P1. From the electrons and the real vibrations alone, the static permittivity would be principal values of 4.37, 6.54 and 15.7, with a mean of 8.86. That leaves out a polar vibration that came out imaginary or at zero, so a real crystal's value may be far higher for a field along that vibration's dipole.", "The lowest optical vibration's kinetic energy is 84% H and 15% O, and the highest one's 94% H.", "By site, the lowest vibration's kinetic energy is 80% H1 and 11% O2.", "Where the gap without exact exchange is narrow or closed, as it is here, HSE06's electronic permittivity can be far off.", "Whether it has a gap depends on its magnetic state, since it is a metal in at least one other that was tried.", "The structure's symmetry forbids piezoelectricity.", "For comparison, the crystal was relaxed again and calculated wholly in PBEsol, with a U of 2.5 eV on Ir, without dispersion forces. Its volume there is 2.1% larger. Its gap on the k-mesh is then 0.95 eV. That gives a mean electronic permittivity of 3.32 and no firm static one, with the lowest vibration at 330i cm⁻¹. That relaxation, and any run in PBEsol with phonons or Berry phases, count in this record's times, but not in its values.", "The remaining notes are on the crystal's structure and ground state.", "The crystal's relaxation began in space group R-3 with 15 atoms in the primitive cell, and didn't keep that symmetry."]}, "run_times": {"this_property": ["r²SCAN+rVV10 finite-difference Γ-point phonons with their ground state (30 atoms, 150 k-points, spin-polarised): 35 min on 16 vCPUs (Intel Xeon).", "r²SCAN+rVV10 single point with Berry-phase polarisation, 46 runs (30 atoms, 245 k-points, spin-polarised): 34 s to 3.2 min each on 16 vCPUs, summing to 64 min.", "HSE06 single point (30 atoms, 36 k-points, spin-polarised): 63 s on 16 vCPUs (Intel Xeon).", "HSE06 DFPT permittivity and Born charges with their ground state (30 atoms, 36 k-points, further k-points of its own for the field's response, spin-polarised): 15 min on 32 vCPUs (Intel Xeon).", "PBEsol+U single point, 3 runs (30 atoms, spin-polarised): from 8 s (36 k-points) to 21 s (192 k-points) on 16 vCPUs (Intel Xeon), summing to 37 s.", "PBEsol+U search for the lowest filling of the orbitals (30 atoms, 12 k-points, spin-polarised, light settings): 46 s on 4 vCPUs (Intel Xeon).", "PBEsol+U relaxation, 2 runs (30 atoms, spin-polarised): 33 s (72 k-points, 13 steps) and 43 s (150 k-points, 2 steps) on 16 vCPUs (Intel Xeon).", "PBEsol+U single point with band energies, 2 runs (30 atoms, 150 k-points, spin-polarised): 19 s (bands at 30 k-points) and 34 s (bands at 260 k-points) on 16 vCPUs (Intel Xeon).", "PBEsol+U DFPT Γ-point phonons, permittivity and Born charges with their ground state (30 atoms, 90 k-points, further k-points of its own for the field's response, spin-polarised): 5.2 min on 16 vCPUs (Intel Xeon).", "Together these used 37 vCPU-hours."]}}